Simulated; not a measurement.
{"formula": "Ca3Zn4In2", "space_group": "C2/m", "property": "surface energy and work function", "of": {"face": "(2 0 -1)", "terminations": ["half a plane of Ca, with Zn at 0.13 Å beneath it as cut", "half a plane of Ca, with Zn at 0.56 Å beneath it as cut"]}, "method": {"name": "r²SCAN on a slab", "program": "dft", "known_error": "In our r²SCAN tests, work functions were 0.2 eV too low on average and up to 0.7 (37 faces of 16 crystals), and five elements' mean surface energies within 21% of measurement; compounds' are untested."}, "notes": ["The surface stress is rough: in our test on one face of a metal, it went from 0.8 to 1.9 N/m with the mesh and the thickness.", "The cut leaves half of one plane on each side, and a face that ends in a whole plane can have very different values.", "The cut breaks 23.1 Ca–Zn (3.06 to 3.40 Å), 7.7 Ca–In (3.23 to 3.32 Å), 2.6 Ca–Ca (3.63 to 3.75 Å), 2.6 Zn–In (2.73 Å) and 2.6 Zn–Zn (2.60 Å) bonds per nm², for the two new faces together.", "The slab's two sides differ, so its energy and stress are their means, and any pair of numbers is in the order of the terminations.", "The slab is bare and stoichiometric. A learned potential (PET-OMat) chose its cut and starting positions, from which r²SCAN relaxed it, with its middle held. A reconstruction may have been missed, and no other thickness was tried."], "caution": "Some of these results are doubtful; see the notes after them.", "structure": {"cell": {"a": 10.955, "b": 4.628, "c": 8.86, "beta": 112.92}, "sites": [["Ca", "2a", 0, 0, 0], ["Ca", "4i", 0.3464, 0, 0.3198], ["Zn", "4i", 0.0749, 0, 0.4166], ["Zn", "4i", 0.2759, 0, 0.9498], ["In", "4i", 0.3669, 0, 0.7033]], "relaxed_in": "r²SCAN", "starting_structure": "a calculated one from the Alexandria database", "slab": {"atoms": 54, "thickness_A": 15.9, "surface_cell": {"a": 4.63, "b": 16.82, "gamma": 90.0}}}, "values": {"mean_surface_energy_J_per_m2": 0.92, "work_function_eV": [2.8, 3.13], "mean_tensile_surface_stress_averaged_over_directions_N_per_m": 0.5, "outer_atoms_move_out_from_slab_middle_A": [{"Ca": 0.28}, {"Ca": -0.08}]}, "ground_state": {"method": "r²SCAN", "program": "dft", "energy_above_hull_meV_per_atom": 20, "magnetic_order": "none"}, "notes_on_the_results": {"notes": ["Relaxing forms new Zn–Zn bonds of 2.60 Å in place of severed ones.", "It moves Zn atoms by up to 1.7 Å, so the values are of a face that has rearranged, and may no longer end as it was cut.", "Another cut of this face gives 0.89 J/m², as the mean of its two sides."]}, "run_times": {"this_property": ["The learned potential PET-OMat, first guess at the structure, which DFT may not use (9 atoms): 11 s on 4 vCPUs (AMD EPYC).", "The learned potential PET-OMat, screening and relaxations of candidate slabs, 3 runs (at most 112 atoms): from 51 s (1 face) to 6.8 min (16 faces) on 16 vCPUs (AMD EPYC), summing to 9.4 min.", "r²SCAN relaxation in a fixed cell, 4 runs (cell with vacuum): from 1.9 min (18 atoms, 64 k-points, 5 steps) to 17 min (54 atoms, 24 k-points, 7 steps) on 16 vCPUs, summing to 29 min.", "r²SCAN single point, 8 runs: from 35 s (9 atoms, 1,092 k-points) to 6.4 min (54 atoms, 48 k-points, cell with vacuum) on 16 vCPUs, summing to 17 min.", "Together these used 15 vCPU-hours.", "These runs were for 4 cuts of its faces together."]}}